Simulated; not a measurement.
{"formula": "Ba2La2O5", "space_group": "Pnma", "property": "lattice thermal conductivity", "of": {"temperature_K": 600}, "method": {"name": "the phonons' Boltzmann equation with three-phonon, four-phonon and isotope scattering, and wave-like tunnelling between branches, on forces from r²SCAN", "program": "The DFT code, phono3py 4.13 and FourPhonon 1.3, with our own scripts for the force constants", "known_error": "In our tests near 300 K, some in PBEsol, crystals that were too anharmonic for this method or had imaginary modes came out at 0.3 to 4 times the measured value."}, "notes": ["The crystal is taken as perfectly ordered, and any mixing of its elements on one kind of site, as in a solid solution, would usually lower the conductivity, and greatly if their masses differ widely.", "An element's sites are numbered in the order in which the structure lists them.", "Wavevectors q are in the reciprocal axes of the conventional cell.", "The remaining notes are on the crystal's structure and ground state.", "The gap in r²SCAN is typically 20 to 30% too narrow, by our tests."], "caution": "Some of these results are doubtful; see the notes after them.", "structure": {"cell": {"a": 6.579, "b": 17.229, "c": 6.58}, "sites": [["Ba", "8d", 0.0437, 0.1115, 0.4847], ["La", "4a", 0, 0, 0], ["La", "4c", 0.0596, 0.25, 0.9545], ["O", "4c", 0.4094, 0.25, 0.8643], ["O", "8d", 0.0501, 0.6396, 0.8991], ["O", "8d", 0.2044, 0.5255, 0.2956]], "relaxed_in": "r²SCAN", "starting_structure": "a calculated one from the Alexandria database"}, "values": {"conductivity_W_per_m_K": null}, "ground_state": {"method": "r²SCAN", "program": "dft", "energy_above_hull_meV_per_atom": 70, "magnetic_order": "none"}, "notes_on_the_results": {"notes": ["The conductivity isn't settled, since at 600 K the calculated widths of its phonons are on average 14.2% of their frequencies, and we trust this perturbation theory only up to 8%. The fitted force constants give no imaginary phonon.", "The solution itself came to 0.88 W/(m K), as a mean over directions. That and the figures below may be far off, and count as no values. In our tests, crystals that were too anharmonic mostly came out at 0.4 to 0.9 times their measured conductivities, but CuI at 4 times. The force constants were fitted to the forces in 40 randomly displaced supercells, with Born charges found by perturbation theory with r²SCAN.", "By direction, the solution came to 0.88 W/(m K) along a, 0.83 along b and 0.94 along c.", "The heat capacity is 1.94 MJ/(m³ K). In displacements as large as classical thermal motion's, the cubic forces are 26% of the harmonic ones. The strongest bonds set that figure, which says little of a loosely held atom. Over all the modes, most of which carry little heat, the phonons' widths are on average 14.2% of their frequencies. Four-phonon collisions make 24% of the scattering of those that carry the heat.", "Half of the heat is carried by phonons below 39 cm⁻¹, and nine tenths below 251, in a spectrum that reaches 569. Half is carried by free paths of over 2.9 nm, in modes that hold 1.3% of the heat capacity. Half is carried by phonons that are faster than 1.7 km/s, and half by those that live longer than 1.7 ps. These medians follow whichever modes still carry the heat, so more scattering can raise them.", "By frequency, in steps of 50 cm⁻¹ from zero, the shares of the heat are 59, 22, 4, 2, 3, 2, 3 and 4%, with 2% above 400. By branch, counted from the lowest at each wavevector, the first 6 carry 17, 22, 8, 6, 5 and 2%, and the other 102 together 40%.", "These are the 8 modes with the largest shares of the heat on this mesh of 147 wavevectors, each with its number of equivalent wavevectors, its frequency, speed and lifetime, and their joint share: branch 2 at q = (0, 1/3, 0), ×2, 15 cm⁻¹, 2.3 km/s, 23 ps, 4.8%; branch 2 at q = (0, 0, 1/7), ×2, 17 cm⁻¹, 2.2 km/s, 18 ps, 3.9%; branch 1 at q = (0, 1/3, 0), ×2, 13 cm⁻¹, 2.0 km/s, 18 ps, 3.0%; branch 3 at q = (1/7, 0, 0), ×2, 32 cm⁻¹, 4.0 km/s, 3.8 ps, 2.7%; branch 2 at q = (1/7, 0, 1/7), ×4, 23 cm⁻¹, 2.1 km/s, 7.5 ps, 2.5%; branch 1 at q = (0, 1/3, 1/7), ×4, 19 cm⁻¹, 2.0 km/s, 7.4 ps, 2.2%; branch 2 at q = (1/7, 0, 0), ×2, 15 cm⁻¹, 1.9 km/s, 12 ps, 1.9%; branch 1 at q = (1/7, 1/3, 1/7), ×8, 23 cm⁻¹, 1.6 km/s, 5.3 ps, 1.9%. The modes nearest Γ also stand for the longer waves that the mesh misses, so their shares, and those of the lowest frequencies, depend on the mesh. The four-phonon rates are sampled at random, so the lifetime and share of a mode that is scattered mostly that way can be far off.", "It would be 13% higher without four-phonon scattering, the same with one isotope of each element, and the same by relaxation times. Tunnelling between modes gives 63% of it, or 0.56 W/(m K), which is left out of the shares of the heat above. Our own correction for the longest sound waves, which phono3py's mesh samples poorly, gives 5% of the conductivity. In grains of 100 nm, whose walls scatter every phonon, it is 0.85 W/(m K), or 97% as much. That includes 0.56 W/(m K) of tunnelling, which was calculated again with the walls' scattering added to the modes' widths. Of the heat in those grains, tunnelling aside, half is carried below 43 cm⁻¹ and nine tenths below 268, and the lowest three branches carry 43%. With tunnelling, the conductivity within such a grain is 0.86 W/(m K) along a, 0.79 along b and 0.91 along c. Tunnelling isn't calculated again for the mean values without four-phonon scattering and with one isotope of each element, but is held at 0.56 W/(m K).", "By the fitted force constants, the lowest optical mode at Γ is 34 cm⁻¹, moving the atoms mostly along a, with 51% of its kinetic energy on Ba, 35% on La (35% on La1) and 14% on O; and the lowest mode of the waves that double the cell, at q = (0, 1/2, 0), is 19 cm⁻¹, moving the atoms mostly along a, with 44% of its kinetic energy on Ba, 43% on La (23% on La1 and 20% on La2) and 12% on O. Under 40 cm⁻¹ the fit can be off by tens of cm⁻¹, and can hide a weak instability. A mode can be low because its atoms are heavy, so these shares needn't show which atom is held most loosely.", "At 600 K its phonons are strongly damped. Heat then also shifts their frequencies, which is left out, and can change the value by a third or more.", "A separate calculation of its harmonic spectrum, by frozen waves, found no imaginary mode at its own wavevectors.", "The remaining notes are on the crystal's structure and ground state.", "Another structure of this formula, one built by analogy in space group Pbam, lies 12 meV per atom below the crystal."]}, "run_times": {"this_property": ["Drawing of randomly displaced supercells: 2 s on 4 vCPUs (AMD EPYC).", "r²SCAN single point, 44 runs: from 13 s (108 atoms, 2 k-points) to 66 s (180 atoms, 3 k-points) on 16 vCPUs, summing to 22 min.", "r²SCAN DFPT permittivity and Born charges with their ground state (36 atoms, 18 k-points, further k-points of its own for the field's response): 80 s on 16 vCPUs (AMD EPYC).", "phono3py and FourPhonon, phonon Boltzmann transport with three-phonon scattering and randomly sampled four-phonon processes, after a fit of force constants to given forces (36 atoms, 147 three-phonon q-points): 9.6 min on 16 vCPUs (AMD EPYC).", "Together these used 8.8 vCPU-hours."]}}